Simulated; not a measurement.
{"formula": "TaFe2Ir", "space_group": "P4/mmm", "property": "band gap", "method": {"name": "HSE06, without phonons or spin–orbit coupling", "program": "dft", "known_error": "In our tests HSE06 closed several narrow gaps, of up to 0.3 eV, and an optical one of 0.75 eV. A zero can also be false where the real crystal has a lower symmetry."}, "notes": ["The remaining notes are on the crystal's structure and ground state.", "r²SCAN puts the magnetic metals Cr, Fe and Co too low in energy beside many of their compounds, so one that has been made can seem unstable, most of all where that element is among its competing phases.", "r²SCAN can give a metal moments that are too large, or that the real one lacks, and can choose the wrong order."], "structure": {"cell": {"a": 3.861, "c": 3.66}, "sites": [["Ta", "1a", 0, 0, 0], ["Fe", "2e", 0, 0.5, 0.5], ["Ir", "1c", 0.5, 0.5, 0]], "relaxed_in": "r²SCAN", "starting_structure": "a calculated one from the Alexandria database"}, "values": {"band_gap_eV": 0.0}, "ground_state": {"method": "r²SCAN", "program": "dft", "energy_above_hull_meV_per_atom": 101, "band_gap_eV": 0.0, "band_gap_with_spin_orbit_eV": 0.0, "magnetic_order": "antiferromagnetic"}, "run_times": {"this_property": ["HSE06 single point with band energies (4 atoms, 250 k-points, bands at 7 k-points, spin-polarised): 17 s on 16 vCPUs (AMD EPYC).", "HSE06 single point (4 atoms, 250 k-points, spin-polarised): 16 s on 16 vCPUs (AMD EPYC).", "Together these used 8.8 vCPU-minutes."]}}